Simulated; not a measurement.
{"formula": "Tl4GeSe4", "space_group": "C2/c", "property": "band gap", "method": {"name": "HSE06, without phonons or spin–orbit coupling, but for the values that name the coupling", "program": "dft", "known_error": "In our tests on 56 compounds of Tl, Pb or Bi, HSE06 without spin–orbit coupling missed the measured gap by 0.5 eV on average, and was usually too wide."}, "notes": ["The change that spin–orbit coupling makes to the gap is from HSE06 made self-consistent with it.", "HSE06's band edges weren't searched for again with the coupling, so its gap with that may really be narrower.", "In our tests on 16 gaps under 4 eV, HSE06 with the coupling was 0.2 eV narrower than measured on average, and it can be 1 eV narrower in an ionic crystal.", "Coordinates of k are in the reciprocal axes of the conventional cell."], "caution": "The crystal's structure or ground state is in some doubt; see the notes after the results.", "values": {"band_gap_eV": 1.56, "gap_type": "direct", "valence_top_at": "zone-boundary point k = (1, 0, 0)", "conduction_bottom_at": "zone-boundary point k = (1, 0, 0)", "least_direct_gap_eV": 1.56, "band_gap_with_spin_orbit_eV": 1.37, "gap_type_with_spin_orbit": "indirect", "least_direct_gap_with_spin_orbit_eV": 1.43}, "measured": ["Measured on Tl4GeSe4 (monoclinic): band gap 1.6 eV."], "structure": {"cell": {"a": 11.704, "b": 7.328, "c": 24.921, "beta": 99.88}, "sites": [["Tl", "4a", 0, 0, 0], ["Tl", "4e", 0, 0.169, 0.25], ["Tl", "8f", 0.1089, 0.2193, 0.8205], ["Tl", "8f", 0.192, 0.4602, 0.5016], ["Tl", "8f", 0.1902, 0.1307, 0.6645], ["Ge", "8f", 0.0621, 0.3772, 0.1239], ["Se", "8f", 0.0145, 0.3459, 0.5753], ["Se", "8f", 0.1042, 0.1911, 0.3811], ["Se", "8f", 0.1537, 0.4575, 0.2128], ["Se", "8f", 0.1989, 0.2181, 0.0822]], "relaxed_in": "r²SCAN+rVV10", "starting_structure": "a calculated one from the Materials Project"}, "ground_state": {"method": "r²SCAN+rVV10", "program": "dft", "energy_above_hull_meV_per_atom": 0, "band_gap_eV": 1.24, "band_gap_with_spin_orbit_eV": 1.13, "magnetic_order": "none"}, "notes_on_the_results": {"notes": ["The conduction bands are as low at the zone-boundary point k = (0.5, 0.5, 0), to within 0.01 eV.", "The remaining notes are on the crystal's structure and ground state.", "The ground state's band edges weren't searched for again with spin–orbit coupling, so its gap with that may be too wide."]}, "run_times": {"this_property": ["HSE06 single point with band energies, 2 runs (36 atoms, 9 k-points): 77 s (bands at 5 k-points) and 84 s (bands at 2 k-points) on 32 vCPUs (Intel Xeon).", "HSE06+SOC single point with band energies (36 atoms, 9 k-points, bands at 2 k-points): 15 min on 32 vCPUs (Intel Xeon).", "Together these used 9.3 vCPU-hours."]}}